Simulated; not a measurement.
{"series": "Monolayers with Zr on the site of a cation beside a vacancy on the site of an anion", "what_changes": "the host", "about": "These values are gathered from the members' own records, and the series may have further members that aren't given here. A pair of members is compared in the methods that have both. The methods disagree on it if two put it in opposite orders, each by more than any stated margin, and it's otherwise too close to tell if one is within that margin. Signs are counted likewise. A percentage is null where the mean size is within the margin. Agreement between methods doesn't show that they're right.", "quantities": [{"quantity": "the neutral defect's formation energy, with every element from its own phase, in eV", "methods_and_checks": ["Plane-wave DFT, of single defects or pairs in free-standing monolayers, in cells of 72 to 252 sites at Γ, with no spin–orbit coupling. Each charge's lowest shape and spin was searched for, and charged cells are corrected to a lone defect. HSE06, r²SCAN+rVV10 and rev-vdW-DF2 are relaxed on their own lattices. The screened hybrid, whose exact exchange follows the sheet's screening, is a single point on HSE06's structure. X_Y is X on a site of Y, v a vacancy, ad an adatom and i an interstitial. The levels missed their lab check, by about 15% of the gap against 12 that were measured on substrates, and ordered those no better than chance. HSE06's type of doping was right in 24 of 26 cases. No formation energy was checked against a measurement."], "members": [{"member": "Zr_Mo–v_S in MoS₂", "HSE06": 2.31, "r²SCAN+rVV10": 2.21, "rev-vdW-DF2": 2.37}, {"member": "Zr_W–v_S in WS₂", "HSE06": 2.4, "r²SCAN+rVV10": 2.25, "rev-vdW-DF2": 2.37}, {"member": "Zr_W–v_Se in WSe₂", "HSE06": 1.72, "r²SCAN+rVV10": 1.52, "rev-vdW-DF2": 1.57}, {"member": "Zr_Mo–v_Se in MoSe₂", "HSE06": 1.89, "r²SCAN+rVV10": 1.81, "rev-vdW-DF2": 1.92}, {"member": "Zr_Mo–v_Te in MoTe₂", "HSE06": 1.23, "r²SCAN+rVV10": 1.2, "rev-vdW-DF2": 1.3}, {"member": "Zr_Hf–v_S in HfS₂", "note": "A carrier spreads over the cell, so this value depends on the cell's size. In r²SCAN+rVV10 it moves by +0.26 eV from Γ to the zone's boundary.", "HSE06": 3.99, "r²SCAN+rVV10": 3.88, "rev-vdW-DF2": 3.28}], "agreement": {"margin": 0.1, "all methods": {"on_each_member's_sign": {"agree": 6, "disagree": 0}, "on_each_pair's_order": {"agree": 14, "disagree": 0, "too_close_to_tell": 1}}, "r²SCAN+rVV10 against HSE06": {"on_each_member's_sign": {"agree": 6, "disagree": 0}, "on_each_pair's_order": {"agree": 14, "disagree": 0, "too_close_to_tell": 1}, "mean_difference": -0.112, "mean_absolute_difference_as_percent_of_the_mean_size": 4.9, "mean_absolute_difference_in_changes_between_members_as_percent_of_their_mean_size": 6.6}, "rev-vdW-DF2 against HSE06": {"on_each_member's_sign": {"agree": 6, "disagree": 0}, "on_each_pair's_order": {"agree": 14, "disagree": 0, "too_close_to_tell": 1}, "mean_difference": -0.122, "mean_absolute_difference_as_percent_of_the_mean_size": 7.8, "mean_absolute_difference_in_changes_between_members_as_percent_of_their_mean_size": 28.2}}}, {"quantity": "the (+1/0) level, in eV above the middle of each method's own gap", "methods_and_checks": ["Plane-wave DFT, of single defects or pairs in free-standing monolayers, in cells of 72 to 252 sites at Γ, with no spin–orbit coupling. Each charge's lowest shape and spin was searched for, and charged cells are corrected to a lone defect. HSE06, r²SCAN+rVV10 and rev-vdW-DF2 are relaxed on their own lattices. The screened hybrid, whose exact exchange follows the sheet's screening, is a single point on HSE06's structure. X_Y is X on a site of Y, v a vacancy, ad an adatom and i an interstitial. The levels missed their lab check, by about 15% of the gap against 12 that were measured on substrates, and ordered those no better than chance. HSE06's type of doping was right in 24 of 26 cases. No formation energy was checked against a measurement."], "members": [{"member": "Zr_Mo–v_S in MoS₂", "note": "HSE06's gap is 2.22 eV. At the charge +1, r²SCAN+rVV10 has another shape or spin than HSE06, and rev-vdW-DF2 starts from that.", "HSE06": -1.18, "screened hybrid": -1.16, "r²SCAN+rVV10": -1.11, "rev-vdW-DF2": -1.09}, {"member": "Zr_W–v_S in WS₂", "note": "HSE06's gap is 2.36 eV. The defect overlaps its images, so this value depends on the cell's size. In r²SCAN+rVV10 it moves by -0.13 eV from Γ to the zone's boundary.", "HSE06": -1.34, "screened hybrid": -1.3, "r²SCAN+rVV10": -1.21, "rev-vdW-DF2": -1.18}, {"member": "Zr_W–v_Se in WSe₂", "note": "HSE06's gap is 2.08 eV.", "HSE06": -1.2, "screened hybrid": -1.15, "r²SCAN+rVV10": -1.08, "rev-vdW-DF2": -1.08}, {"member": "Zr_Mo–v_Se in MoSe₂", "note": "HSE06's gap is 1.98 eV.", "HSE06": -1.06, "screened hybrid": -1.03, "r²SCAN+rVV10": -0.98, "rev-vdW-DF2": -0.96}, {"member": "Zr_Mo–v_Te in MoTe₂", "note": "HSE06's gap is 1.57 eV.", "HSE06": -0.62, "screened hybrid": -0.82, "r²SCAN+rVV10": -0.6, "rev-vdW-DF2": -0.67}, {"member": "Zr_Hf–v_S in HfS₂", "note": "HSE06's gap is 2.18 eV. A carrier spreads over the cell, so this is a shallow, band-like level whose depth is mostly set by the cell's size, above all in the screened hybrid. In r²SCAN+rVV10 it moves by +0.09 eV from Γ to the zone's boundary.", "HSE06": 0.81, "screened hybrid": 0.85, "r²SCAN+rVV10": 0.58, "rev-vdW-DF2": 0.38}], "agreement": {"margin": 0.1, "all methods": {"on_each_member's_sign": {"agree": 6, "disagree": 0}, "on_each_pair's_order": {"agree": 11, "disagree": 0, "too_close_to_tell": 4}}, "screened hybrid against HSE06": {"on_each_member's_sign": {"agree": 6, "disagree": 0}, "on_each_pair's_order": {"agree": 14, "disagree": 0, "too_close_to_tell": 1}, "mean_difference": -0.00333, "mean_absolute_difference_as_percent_of_the_mean_size": 6.1, "mean_absolute_difference_in_changes_between_members_as_percent_of_their_mean_size": 10.5}, "r²SCAN+rVV10 against HSE06": {"on_each_member's_sign": {"agree": 6, "disagree": 0}, "on_each_pair's_order": {"agree": 12, "disagree": 0, "too_close_to_tell": 3}, "mean_difference": 0.0317, "mean_absolute_difference_as_percent_of_the_mean_size": 10.5, "mean_absolute_difference_in_changes_between_members_as_percent_of_their_mean_size": 16.7}, "rev-vdW-DF2 against HSE06": {"on_each_member's_sign": {"agree": 6, "disagree": 0}, "on_each_pair's_order": {"agree": 12, "disagree": 0, "too_close_to_tell": 3}, "mean_difference": -0.00167, "mean_absolute_difference_as_percent_of_the_mean_size": 15.3, "mean_absolute_difference_in_changes_between_members_as_percent_of_their_mean_size": 27.5}}}, {"quantity": "the (0/-1) level, in eV above the middle of each method's own gap", "methods_and_checks": ["Plane-wave DFT, of single defects or pairs in free-standing monolayers, in cells of 72 to 252 sites at Γ, with no spin–orbit coupling. Each charge's lowest shape and spin was searched for, and charged cells are corrected to a lone defect. HSE06, r²SCAN+rVV10 and rev-vdW-DF2 are relaxed on their own lattices. The screened hybrid, whose exact exchange follows the sheet's screening, is a single point on HSE06's structure. X_Y is X on a site of Y, v a vacancy, ad an adatom and i an interstitial. The levels missed their lab check, by about 15% of the gap against 12 that were measured on substrates, and ordered those no better than chance. HSE06's type of doping was right in 24 of 26 cases. No formation energy was checked against a measurement."], "members": [{"member": "Zr_Mo–v_S in MoS₂", "note": "HSE06's gap is 2.22 eV.", "HSE06": -0.2, "screened hybrid": -0.18, "r²SCAN+rVV10": -0.15, "rev-vdW-DF2": -0.21}, {"member": "Zr_W–v_S in WS₂", "note": "HSE06's gap is 2.36 eV.", "HSE06": -0.33, "screened hybrid": -0.31, "r²SCAN+rVV10": -0.28, "rev-vdW-DF2": -0.33}, {"member": "Zr_W–v_Se in WSe₂", "note": "HSE06's gap is 2.08 eV.", "HSE06": -0.4, "screened hybrid": -0.37, "r²SCAN+rVV10": -0.33, "rev-vdW-DF2": -0.32}, {"member": "Zr_Mo–v_Se in MoSe₂", "note": "HSE06's gap is 1.98 eV.", "HSE06": -0.25, "screened hybrid": -0.21, "r²SCAN+rVV10": -0.17, "rev-vdW-DF2": -0.25}, {"member": "Zr_Mo–v_Te in MoTe₂", "note": "HSE06's gap is 1.57 eV.", "HSE06": -0.2, "screened hybrid": -0.2, "r²SCAN+rVV10": -0.19, "rev-vdW-DF2": -0.2}, {"member": "Zr_Hf–v_S in HfS₂", "note": "No such level was found in or near the gap."}], "agreement": {"margin": 0.1, "all methods": {"on_each_member's_sign": {"agree": 5, "disagree": 0}, "on_each_pair's_order": {"agree": 3, "disagree": 0, "too_close_to_tell": 7}}, "screened hybrid against HSE06": {"on_each_member's_sign": {"agree": 5, "disagree": 0}, "on_each_pair's_order": {"agree": 5, "disagree": 0, "too_close_to_tell": 5}, "mean_difference": 0.022, "mean_absolute_difference_as_percent_of_the_mean_size": 8.0, "mean_absolute_difference_in_changes_between_members_as_percent_of_their_mean_size": 17.0}, "r²SCAN+rVV10 against HSE06": {"on_each_member's_sign": {"agree": 5, "disagree": 0}, "on_each_pair's_order": {"agree": 4, "disagree": 0, "too_close_to_tell": 6}, "mean_difference": 0.052, "mean_absolute_difference_as_percent_of_the_mean_size": 18.8, "mean_absolute_difference_in_changes_between_members_as_percent_of_their_mean_size": 30.2}, "rev-vdW-DF2 against HSE06": {"on_each_member's_sign": {"agree": 5, "disagree": 0}, "on_each_pair's_order": {"agree": 4, "disagree": 0, "too_close_to_tell": 6}, "mean_difference": 0.014, "mean_absolute_difference_as_percent_of_the_mean_size": 6.5, "mean_absolute_difference_in_changes_between_members_as_percent_of_their_mean_size": 34.0}}}]}